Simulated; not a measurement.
{"formula": "TiCr2", "space_group": "P6_3/mmc", "property": "relaxed structure and ground state", "method": {"name": "rVV10", "program": "VASP 6.6.1", "in_general": "The crystal is relaxed with density functional theory in VASP, a plane-wave PAW code, using rVV10, a nonlocal van der Waals functional, with spin. DFT starts from a learned potential's guess (PET-MAD or PET-OMat) where that lies near the starting structure, and from the starting structure too where the guess goes far. A few collinear magnetic orders are tried wherever a moment survives, and the relaxation keeps the starting symmetry unless such an order lowers it. All this is at 0 K, for perfectly ordered crystals, without zero-point energy, spin–orbit coupling or a Hubbard U. VASP gives the energies, forces and stresses, and our own optimiser moves the atoms and the cell, with the stress corrected for the finite cutoff."}, "structure": {"cell": {"a": 4.895, "c": 7.867}, "sites": [["Ti", "4f", "1/3", "2/3", 0.0607], ["Cr", "2a", 0, 0, 0], ["Cr", "6h", 0.83, 0.66, 0.25]], "relaxed_in": "rVV10", "starting_structure": "a measured one from the Crystallography Open Database", "before_relaxation": {"space_group": "P6_3/mmc", "cell": {"a": 4.932, "c": 8.005}, "sites": [["Ti", "4f", "1/3", "2/3", 0.0625], ["Cr", "2a", 0, 0, 0], ["Cr", "6h", 0.833, 0.666, 0.25]]}}, "values": {"volume_Å3_per_atom": 13.6, "density_g_per_cm3": 6.18, "formation_energy_eV_per_atom": -0.082, "band_gap_eV": 0.0, "magnetic_order": "none"}, "measured": ["Measured at an unlisted temperature: a = 4.932 Å and c = 8.005 Å (Dopovidi Akademii Nauk Ukrains'koi RSR, Seriya A: Fiziko-Tekhnichni ta Matematichni Nauki, page 837, 1970; COD 1525361). The relaxed volume is 3.2% smaller. In the measured cell, the relaxed fractional coordinates put every atom within 0.03 Å of its measured place."], "notes_on_the_results": {"notes": ["Relaxed TiCr₂: space group P6_3/mmc, 12 atoms in the primitive cell, 13.60 Å³ per atom, 6.18 g/cm³", "Neighbours: Ti has 12 Cr (3 at 2.81 and 9 at 2.87 Å) and 4 Ti at 2.98 Å. Cr1 has 6 Cr at 2.44 Å and 6 Ti at 2.87 Å [icosahedron]. Cr2 has 6 Cr (2 at 2.40, 2 at 2.44 and 2 at 2.50 Å) and 6 Ti (2 at 2.81 and 4 at 2.87 Å) [icosahedron].", "Formation energy: −0.082 eV per atom, from hcp Ti (space group P6_3/mmc) and antiferromagnetic bcc Cr (space group Im-3m).", "Magnetism: no moments. No lower state came from starting with parallel or opposed spins.", "Band gap (rVV10): none, so it is a metal. The density of states at the Fermi level, averaged over about 0.1 eV, is 0.61 per eV per atom."]}, "run_times": {"this_calculation": ["VASP, rVV10 single point, 14 runs (12 atoms): from 74 s (48 k-points, spin-polarised, light settings) to 7.3 min (196 k-points, spin-polarised, light settings) on 16 vCPUs, summing to 54 min.", "VASP, rVV10 single point, 5 runs (24 atoms, spin-polarised, light settings): from 13 min to 20 min (both of those: 96 k-points) on 32 vCPUs, summing to 81 min.", "The learned potential PET-OMat, finite-difference Hessian to precondition DFT's relaxation, 2 runs (12 atoms): 10 to 13 s each on 4 vCPUs (AMD EPYC).", "VASP, rVV10 relaxation, 2 runs (12 atoms): 5.6 min (144 k-points, 4 steps) and 6.4 min (320 k-points, 3 steps) on 16 vCPUs (AMD EPYC).", "VASP, rVV10 single point with band energies (12 atoms, 320 k-points, bands at 88 k-points): 8.9 min on 16 vCPUs (Intel Xeon).", "Together these used 63 vCPU-hours."]}}